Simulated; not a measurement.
{"formula": "Na2TbMoO4(PO4)", "space_group": "Ibca", "property": "lattice thermal conductivity", "of": {"temperature_K": 600}, "method": {"name": "the phonons' Boltzmann equation by relaxation times, with three-phonon and isotope scattering, and wave-like tunnelling between branches, on forces from r²SCAN", "program": "Our DFT code and phono3py 4.13, with our own scripts for the force constants", "known_error": "In our tests near 300 K, some in PBEsol, crystals that were too anharmonic for this method or had imaginary modes came out at 0.3 to 4 times the measured value."}, "notes": ["The crystal is taken as perfectly ordered, and any mixing of its elements on one kind of site, as in a solid solution, would usually lower the conductivity, and greatly if their masses differ widely.", "The 4f levels that are held in the core, which scatter phonons in a real crystal, are left out.", "Wavevectors q are in the reciprocal axes of the conventional cell.", "Our tests of these vibrations against measurement had no crystal with a partly filled 4f shell in the core.", "The remaining notes are on the crystal's structure and ground state.", "Tb is calculated as trivalent, with its 4f electrons held in the core, so their moment and levels are left out. Its PAW file is pslibrary's, regenerated with an added f projector that was set by agreement with VASP.", "Tb's filled 4f level can really lie above the anions' bands, and narrow the gap greatly.", "The gap in r²SCAN is usually too narrow, unless a real 4f level lies inside it."], "caution": "Some of these results are doubtful; see the notes after them.", "values": {"conductivity_W_per_m_K": null}, "structure": {"cell": {"a": 6.921, "b": 12.119, "c": 17.91}, "sites": [["Na", "16f", 0.0096, 0.0498, 0.154], ["Tb", "8d", 0.25, 0.3209, 0], ["Mo", "8e", 0, 0.25, 0.3205], ["P", "8d", 0.25, 0.0684, 0], ["O", "16f", 0.0365, 0.1301, 0.7673], ["O", "16f", 0.0757, 0.1471, 0.0077], ["O", "16f", 0.2077, 0.2282, 0.3774], ["O", "16f", 0.238, 0.0072, 0.5687]], "relaxed_in": "r²SCAN", "starting_structure": "a calculated one from the Materials Project"}, "ground_state": {"method": "r²SCAN", "program": "our DFT code", "energy_above_hull_meV_per_atom": 23, "magnetic_order_without_4f_moments": "none"}, "notes_on_the_results": {"notes": ["The conductivity isn't settled, since the fitted force constants give imaginary phonons, among them one of 24i cm⁻¹ at the zone-boundary point q = (0, 0, 1) (in the Brillouin zone of Ibca), with 40% of its kinetic energy on Na, 26% on Mo and 22% on O, so the crystal may be unstable at 0 K in this method, though the error from the fit or the k-points can be as large in a soft mode.", "With the imaginary modes simply left out, phono3py gives 0.83 W/(m K) at 600 K, as a mean over directions, with principal values from 0.79 to 0.89. That is by relaxation times and tunnelling, and without four-phonon scattering. It may be far off, and counts as no value. In our test in DFT, five real crystals with modes of up to 110i cm⁻¹ came out at 0.3 to 1.9 times their measured conductivities.", "Its harmonic spectrum, by frozen waves, leaves it unsettled whether any mode is imaginary. The lowest came out at 13i cm⁻¹ at q = (1/3, 0, 1)."]}, "run_times": {"this_property": ["Drawing of randomly displaced supercells: 4 s on 4 vCPUs (Intel Xeon).", "Our DFT code, r²SCAN single point, 40 runs: from 13 s (156 atoms, 1 k-point) to 2.3 min (260 atoms, 4 k-points) on 16 vCPUs, summing to 35 min.", "Our DFT code, r²SCAN DFPT permittivity and Born charges with their ground state (52 atoms, 16 k-points): 13 min on 16 vCPUs (Intel Xeon).", "phono3py, harmonic phonons, after a fit of force constants to given forces (52 atoms, 90 q-points): 3.5 min on 16 vCPUs (Intel Xeon).", "phono3py, phonon Boltzmann transport by relaxation times with three-phonon scattering, after a fit of force constants to given forces (52 atoms, 90 q-points): 8.0 min on 16 vCPUs (Intel Xeon).", "Together these used 16 vCPU-hours."]}}